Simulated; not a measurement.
{"formula": "CaAl2Si2", "space_group": "P-3m1", "property": "electron–phonon coupling and superconductivity", "method": {"name": "An attempt at harmonic phonons and their coupling to the electrons by linear response in r²SCAN, without spin–orbit coupling, and then at the isotropic Eliashberg equations, with an assumed μ* of 0.13, the conventional value (arXiv:cond-mat/9604124), which we take at the phonons' root mean square energy", "program": "dft"}, "notes": ["The DFT code relaxed the crystal again in r²SCAN, where its volume is the same. Linear response gave its harmonic phonons and their coupling to the electrons, on a mesh that stands for a supercell 12 Å wide. The electrons' smearing of 0.4 eV, with which the phonons were calculated, can hide a weak charge-density wave. For the sums over the Fermi surface, the phonons and their coupling were interpolated onto a much denser mesh."], "caution": "Some of these results are doubtful; see the notes after them.", "structure": {"cell": {"a": 4.139, "c": 7.103}, "sites": [["Ca", "1a", 0, 0, 0], ["Al", "2d", "1/3", "2/3", 0.3713], ["Si", "2d", "1/3", "2/3", 0.7346]], "relaxed_in": "r²SCAN", "starting_structure": "a measured one from the Crystallography Open Database"}, "values": {"electron_phonon_coupling_lambda": null, "superconducting_temperature_K": null}, "ground_state": {"method": "r²SCAN", "program": "dft", "energy_above_hull_meV_per_atom": 0, "magnetic_order": "none"}, "notes_on_the_results": {"notes": ["No value is given. It is a semimetal or a poor metal, with a plasma energy of 1.3 eV in r²SCAN, whose few carriers depend too much on the functional and the mesh.", "The run's numbers follow all the same. They may be far off.", "Coupling: λ = 0.14, with 0.09 states per eV per atom at r²SCAN's Fermi level. The phonons that couple have a logarithmic mean of 22.4 meV and a root mean square of 29.7 meV, so λ⟨ω²⟩ = 126 meV². That product goes inversely as the mass of the atoms that move, so it weighs light atoms most, and compares the strength of scattering only between crystals of like masses. The highest phonon is 50.3 meV.", "Phonons under 22.8 meV give half of λ. By wavevector, the 7% of the zone that couples most strongly gives half. The three lowest of the 15 branches give 29%. By the atoms that move, Ca gives 0.03, Al gives 0.06 and Si gives 0.06.", "Transition: the isotropic Eliashberg equations give none down to 0.1 K with an assumed repulsion of μ* = 0.13, or even 0.10.", "The coupling makes the electrons 1 + λ = 1.14 times as heavy, and with that their heat capacity over the temperature is γ = 1.20 mJ/(mol K²) per formula unit. The bands alone give a plasma energy of E = 1.3 eV and a Fermi speed of v = 0.39 × 10⁶ m/s, in the mean over directions. With no isotropic transition, no gap, penetration depth or coherence length is given.", "With an eighth of the points on the mesh for the Fermi surface, λ comes out 4% lower. The full mesh's density of states is within 3% of the converged one. The phonons' own mesh wasn't refined. At q = (0.5, 0, 0) and q = (0.5, 0, 0.5) in the reciprocal axes of the cell that is given, where a distortion would double the primitive cell, the phonons are merely interpolated, so an instability there could be missed."], "on_the_method": {"known_error": "In our tests on 39 superconductors it gave 0.3 to 5.5 times the measured transition temperature, and typically 1.3 times, on 20 its λ was typically 1.5 times the value inferred from experiment, and a few metals that hardly superconduct, or don't, got transitions of up to 12 K. Those runs had passed the checks that this one failed."}}, "run_times": {"this_property": ["r²SCAN single point, 2 runs (5 atoms): 4 s (144 k-points) and 6 s (972 k-points) on 4 vCPUs (Intel Xeon).", "r²SCAN relaxation (5 atoms, 450 k-points, 2 steps): 8 s on 4 vCPUs (Intel Xeon).", "r²SCAN DFPT electron–phonon coupling with its ground state, Boltzmann resistivity and Eliashberg equations (5 atoms, 486 k-points, 18-point q-mesh, 9,216-point fine k- and q-mesh): 11 min on 16 vCPUs (Intel Xeon).", "Together these used 3.0 vCPU-hours."]}}